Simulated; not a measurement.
{"formula": "WCl6", "space_group": "P-3m1", "property": "dielectric response", "method": {"name": "r²SCAN perturbation theory for the field, and r²SCAN+rVV10 finite displacements for the vibrations, at 0 K", "program": "dft", "known_error": "In our tests against measurements, in r²SCAN, electronic permittivities under 5, in transition metals' compounds, were typically 10% off (4 crystals), and static ones under 20 were 4% off (85, mostly measured at room temperature), but no tested crystal was molecular or hydrogen-bonded."}, "notes": ["Any group that turns in the real crystal, and would add to the static permittivity, is held here in one orientation.", "The indices and the reflectance, at normal incidence, hold well below the gap and above the vibrations, and the polarisability is by Clausius and Mossotti's relation. A single permittivity is a mean over directions, and the single index and the reflectance follow from the mean electronic permittivity. The principal indices are listed lowest first, and the birefringence is their spread.", "Tensors have x along a and y in the plane of a and b, and a Born tensor is that of the atom at its site's listed position, with a row for each direction of the field. An element's sites are numbered in the structure's order.", "The listed frequencies are harmonic, at Γ and transverse, with each degenerate set given once. Stability away from Γ wasn't calculated.", "The values leave out spin–orbit coupling."], "caution": "The crystal's structure or ground state is in some doubt; see the notes after the results.", "values": {"static_permittivity": 6.94, "electronic_permittivity": 4.55, "ionic_permittivity": 2.39, "refractive_index": 2.13, "principal_refractive_indices": [2.08, 2.08, 2.234], "birefringence": 0.154, "reflectance_below_the_gap": 0.131, "electronic_polarisability_Å3_per_formula_unit": 22.8, "static_permittivity_tensor": [[6.5, 0, 0], [0, 6.5, 0], [0, 0, 7.82]], "electronic_permittivity_tensor": [[4.33, 0, 0], [0, 4.33, 0], [0, 0, 4.99]], "born_charges_e": [{"site": "W1", "mean": 6.72, "tensor": [[6.32, 0, 0], [0, 6.32, 0], [0, 0, 7.51]]}, {"site": "W2", "mean": 6.45, "tensor": [[6.27, 0, 0], [0, 6.27, 0], [0, 0, 6.81]]}, {"site": "Cl1", "mean": -1.12, "tensor": [[-1.4, 0.59, -0.78], [0.59, -0.71, 0.45], [-1.0, 0.58, -1.25]]}, {"site": "Cl2", "mean": -1.07, "tensor": [[-1.38, 0.6, 0.78], [0.6, -0.69, -0.45], [0.9, -0.52, -1.14]]}, {"site": "Cl3", "mean": -1.08, "tensor": [[-1.4, 0.6, 0.8], [0.6, -0.71, -0.46], [0.95, -0.55, -1.13]]}], "infrared_active_frequencies_cm-1": [32, 50, 74, 121, 130, 161, 163, 172, 175, 205, 211, 324, 333, 341, 347, 372, 407], "permittivity_that_each_adds": [0.0, 0.0, 0.0, 0.0, 0.0, 0.73, 0.43, 0.04, 0.0, 0.0, 0.0, 0.0, 0.45, 0.72, 0.02, 0.0, 0.0], "other_optical_frequencies_cm-1": [32, 41, 42, 51, 60, 75, 79, 110, 111, 129, 132, 165, 175, 205, 206, 210, 214, 324, 326, 333, 371, 409, 410], "highest_polar_longitudinal_frequency_cm-1": 407}, "measured": ["Measured on WCl6 (R-3): highest zone-centre phonon 409 cm⁻¹ (powder, 295 K, FT-Raman)."], "structure": {"cell": {"a": 10.423, "c": 5.618}, "sites": [["W", "1a", 0, 0, 0], ["W", "2d", "1/3", "2/3", 0.4877], ["Cl", "6i", 0.1037, 0.8963, 0.2353], ["Cl", "6i", 0.2297, 0.7703, 0.7234], ["Cl", "6i", 0.437, 0.563, 0.2521]], "relaxed_in": "r²SCAN+rVV10", "starting_structure": "a calculated one from the Materials Project"}, "ground_state": {"method": "r²SCAN+rVV10", "program": "dft", "energy_above_hull_meV_per_atom": 0, "magnetic_order": "none"}, "notes_on_the_results": {"notes": ["Of the 2.39 that the ions add to the mean permittivity, 0.73 comes from the vibration at 161 cm⁻¹ (kinetic energy 62% Cl and 38% W), 0.72 from that at 341 cm⁻¹ (84% Cl and 16% W) and 0.45 from that at 333 cm⁻¹ (85% Cl and 15% W). The polar vibrations' mean frequency, weighted by what each adds and taken over inverse squares, is 207 cm⁻¹.", "The lowest optical vibration's kinetic energy is 52% Cl and 48% W, and the highest one's 100% Cl.", "The structure's symmetry forbids piezoelectricity.", "The remaining notes are on the crystal's structure and ground state.", "In our tests on crystals of molecules, so narrow a gap in r²SCAN+rVV10 was typically 25 to 40% narrower than HSE06's."]}, "run_times": {"this_property": ["r²SCAN+rVV10 finite-difference Γ-point phonons with their ground state (21 atoms, 36 k-points): 9.6 min on 16 vCPUs (Intel Xeon).", "r²SCAN DFPT permittivity and Born charges with their ground state (21 atoms, 36 k-points, 6×6×6 k-mesh for the field's response in a reduced basis): 5.8 min on 16 vCPUs (Intel Xeon).", "Together these used 4.1 vCPU-hours."]}}